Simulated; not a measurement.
{"formula": "Sc2HfCo2", "space_group": "C2/c", "property": "plasma frequency and Fermi velocity", "method": {"name": "r²SCAN", "program": "The DFT code and BoltzTraP2 26.3.1", "known_error": "In our tests on 28 metals, its plasma frequencies missed the measured ones by 13% in the median and were mostly too high, most of all in the magnets Fe and FeSn, at 1.7 and 2.6 times the measured."}, "notes": ["BoltzTraP2 interpolated the bands from 852 irreducible k-points. The sums over the Fermi surface are at 300 K, without spin–orbit coupling. The plasma frequency is Drude's, unscreened. All electrons are taken to have one mean free path λ, which isn't calculated. Correlations that make electrons heavier are left out.", "The remaining notes are on the crystal's structure and ground state.", "r²SCAN puts the magnetic metals Cr, Fe and Co too low in energy beside many of their compounds, so one that has been made can seem unstable, most of all where that element is among its competing phases."], "structure": {"cell": {"a": 9.373, "b": 5.215, "c": 7.387, "beta": 104.17}, "sites": [["Sc", "8f", 0.148, 0.1483, 0.1477], ["Hf", "4e", 0, 0.6342, 0.25], ["Co", "8f", 0.1445, 0.3456, 0.4986]], "relaxed_in": "r²SCAN", "starting_structure": "a calculated one from the Alexandria database"}, "values": {"plasma_frequency_eV": 2.52, "rms_fermi_velocity_1e5_m_per_s": 2.4, "resistivity_times_mean_free_path_1e-16_ohm_m2": 19.7, "lowest_plasma_frequency_eV": 2.17, "highest_plasma_frequency_eV": 2.95, "resistivity_times_mean_free_path_along_best_axis_1e-16_ohm_m2": 15.2, "resistivity_times_mean_free_path_along_worst_axis_1e-16_ohm_m2": 25.3}, "ground_state": {"method": "r²SCAN", "program": "dft", "energy_above_hull_meV_per_atom": 168, "magnetic_order": "none"}, "notes_on_the_results": {"notes": ["The plasma frequency is 2.95 eV at 16° from a, 2.37 at 16° from the normal to the ab plane and 2.17 along b, with a root mean square of 2.52. On their own k-mesh, these sums have 0.74 states per eV and atom at the Fermi level.", "The resistivity times λ is 15.2 × 10⁻¹⁶ Ω m² at 14° from a, 21.3 at 14° from the normal to the ab plane and 25.3 along b, with a harmonic mean of 19.7."]}, "run_times": {"this_property": ["r²SCAN single point with band energies, 5 runs (10 atoms, 240 k-points): from 17 s (bands at 113 k-points) to 37 s (bands at 852 k-points) on 16 vCPUs (Intel Xeon), summing to 2.3 min.", "BoltzTraP2, band interpolation and Boltzmann transport, 3 runs (10 atoms, 8 bands): from 3 s (113 irreducible k-points) to 5 s (852 irreducible k-points) on 4 vCPUs (AMD EPYC), summing to 11 s.", "Together these used 37 vCPU-minutes."]}}